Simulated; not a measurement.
{"formula": "PbY2CdO6", "space_group": "R3", "property": "refractive index and optical absorption", "method": {"name": "r²SCAN by independent particles, moved to HSE06's gap, without excitons, local fields, phonons or spin–orbit coupling", "program": "dft", "known_error": "In our tests on 54 crystals with direct gaps over 1.2 eV, it missed the refractive index measured below the gap by 3% on average, while Abbe numbers were about a quarter too high, and absorption near the edge was often only half the measured."}, "notes": ["If p, d or f levels of Pb form a band edge, spin–orbit coupling mixes them, which can brighten a weak or forbidden transition, though not one that parity forbids, and can shrink the spread between polarisations.", "The onsets share the error of HSE06's gap. In our tests on 31 oxides and halides of Zn, Cd, Ga, In, Ge, Sn or Sb, HSE06's gap was nearly always narrower than the measured one, by 0.55 eV on average.", "The remaining notes are on the crystal's structure and ground state.", "The gap of an oxide of Zn, Cd, In or tetravalent Sn in r²SCAN is often half the real one."], "structure": {"cell": {"a": 5.735, "c": 15.122}, "sites": [["Pb", "3a", 0, 0, 0], ["Y", "3a", 0, 0, 0.2118], ["Y", "3a", 0, 0, 0.7104], ["Cd", "3a", 0, 0, 0.4894], ["O", "9b", 0.0133, 0.3106, 0.6061], ["O", "9b", 0.0502, 0.6729, 0.7694]], "relaxed_in": "r²SCAN", "starting_structure": "a calculated one from the Alexandria database"}, "values": {"refractive_index_at_long_wavelengths": 2.09, "electronic_permittivity": 4.37, "refractive_index_at_589_nm": 2.18, "refractive_index_at_589_nm_by_polarisation": {"across c": 2.2, "along c": 2.14}, "birefringence_at_long_wavelengths": 0.05, "birefringence_at_589_nm": 0.053, "abbe_number": 15, "onset_of_direct_absorption_at_1_per_μm_eV": 3.2, "onset_above_band_gap_eV": 0.38, "onset_of_direct_absorption_at_10_per_μm_eV": 3.64, "direct_absorption_at_589_nm_per_μm": 0, "efficiency_of_an_ideal_solar_cell_0.5_μm_thick_by_direct_absorption_percent": 3.5}, "ground_state": {"method": "r²SCAN", "program": "dft", "energy_above_hull_meV_per_atom": 38, "magnetic_order": "none"}, "notes_on_the_results": {"notes": ["Every transition is moved up by 0.83 eV, which makes the least direct gap 2.82 eV, as in HSE06. That is also its band gap.", "The transition across r²SCAN's least direct gap, at Γ, is weak: its Kane energy 2|p|²/m is 0.13 eV, as a mean over polarisations (0.20 across c and 0.00 along c). That is summed over the 2 transitions within about 0.03 eV of the lowest. The first transition at that point whose mean Kane energy is 1 eV or more lies 0.38 eV higher.", "Direct absorption that is under 1 per μm, but can still matter in a thick piece, begins at the least direct gap of 2.82 eV.", "Some polarisation reaches 1 per μm at 3.18 eV, and at 3.29 eV all of them do, a spread of 0.10 eV. By axis, it is first reached at 3.18 eV across c and 3.29 eV along c.", "Up to 10 eV, the mean ε₂, smoothed by 0.1 eV, has peaks of 3.9 at 4.3 eV, 4.6 at 6.9 eV and 4.8 at 8.0 eV.", "Sunlight (AM1.5G) offers 3.0 mA/cm² above the band gap of 2.82 eV, of which a film 500 nm thick on a mirror, with no reflection at its front, absorbs 1.5. With only the radiative loss of a perfect absorber with that gap, a film's efficiency would be 3.5%."]}, "run_times": {"this_property": ["HSE06 single point with band energies (10 atoms, 4×4×4 k-mesh, bands at 2 k-points): 37 s on 16 vCPUs (Intel Xeon).", "r²SCAN single point with independent-particle optics (10 atoms, 5×5×5 k-mesh, 88 bands, k·p interpolation between the k-points): 60 s on 4 vCPUs (Intel Xeon).", "r²SCAN single point with independent-particle optics (10 atoms, 5×5×5 k-mesh, 1 k-point for the optics, 25 empty bands): 22 s on 4 vCPUs (Intel Xeon).", "Together these used 15 vCPU-minutes."]}}